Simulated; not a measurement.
{"formula": "InGa2N3", "space_group": "Cmc2_1", "property": "point defect", "of": {"defect": "Eu on In's site"}, "method": {"name": "HSE06 supercell at one k-point, with the atoms held where r²SCAN left them after a search in PBEsol, and corrected for its size", "program": "VASP 6.6.1, with our DFT code for the band gap and the permittivities, and pydefect 0.10.1 for the correction", "known_error": "Levels of a 4f shell weren't checked against measurement, but in r²SCAN Eu's lay 1.1 and 2.9 eV nearer the valence band, in two crystals, than an empirical model of spectra puts them."}, "notes": ["Charges from +2 to −2 were calculated, in a supercell of 72 atoms whose images lie 9.9 Å apart. There, at one mean-value k-point, away from Γ, VASP relaxed 17 defect structures with PBEsol, and then, with r²SCAN, the best at each charge that the defect held. A relaxation stops, often at its first step in the second functional, once it is predicted to gain under 4 meV more in the first or 8 meV in the second, and that gain is counted. One that runs out of steps may have up to 50 meV left. The size correction (after Kumagai and Oba) uses a static permittivity of 10.6 to 12.0 by axis.", "Where Eu has a partly filled d or f shell, its levels are less sure, since its structures and spins come from semilocal functionals, and a hybrid too can misplace such a shell. Spin–orbit coupling is left out, though it is strong in the f shell of Eu.", "Each charge's spin was set by Hund's rule. An electron that might trap itself beside it wasn't sought. Only the nearest neighbours are listed, so longer bonds may be left out.", "The remaining notes are on the crystal's structure and ground state.", "The gap in r²SCAN is typically 20 to 30% too narrow, by our tests."], "structure": {"cell": {"a": 9.919, "b": 5.72, "c": 5.335}, "sites": [["In", "4a", 0, 0.1751, 0], ["Ga", "8b", 0.1705, 0.3366, 0.4968], ["N", "4a", 0, 0.1926, 0.5935], ["N", "8b", 0.1804, 0.3467, 0.1304]], "relaxed_in": "r²SCAN", "starting_structure": "a calculated one from the Materials Project"}, "values": {"host_band_gap_eV": 2.16, "stable_charges": [0], "transition_levels": []}, "ground_state": {"method": "r²SCAN", "program": "our DFT code", "energy_above_hull_meV_per_atom": 12, "magnetic_order": "none"}, "notes_on_the_results": {"notes": ["VASP then ran HSE06 on two of the defect's structures and on the perfect cell, with the atoms held. Those are the states that were stable in r²SCAN or might become so, with any other spin that lay lowest in PBEsol but that neither of the two could hold, and the hybrid hasn't tested any other charge. The valence-band top is the perfect cell's highest level, moved by r²SCAN's step from its k-point to the true top, and the gap of 2.2 eV is HSE06's by our DFT code.", "The defect is neutral at every Fermi level, with no level found in the gap. No positive state was found to be stable in the gap. No negative state was found to be stable in the gap.", "Counting from the valence-band top, the study from r²SCAN's energies, in the same gap, has no level in the gap.", "At a charge of 0, with six unpaired electrons and 98% of the atoms' spin on one Eu, it has 4 N at 2.30 Å, where In had 4 N at 2.16 Å."]}, "run_times": {"this_property": ["Our DFT code, r²SCAN single point (12 atoms, 72 k-points): 5 s on 4 vCPUs (Intel Xeon 6975P-C).", "Our DFT code, HSE06 single point (12 atoms, 90 k-points): 46 s on 16 vCPUs (AMD EPYC).", "Our DFT code, r²SCAN single point with band energies (12 atoms, 150 k-points, bands at 4 k-points): 10 s on 4 vCPUs (AMD EPYC 9R45).", "Our DFT code, r²SCAN DFPT Γ-point phonons, permittivity and Born charges with their ground state (12 atoms, 144 k-points, 576-point k-mesh for the density and further k-points of its own for the field's response): 6.2 min on 4 vCPUs (AMD EPYC).", "pydefect, finite-size charge corrections, 19 runs: 2 to 4 s each on 4 vCPUs (AMD EPYC), summing to 55 s.", "Its runs, timed or not, include those on the perfect crystal, and the semilocal search for the defect's structures."]}}